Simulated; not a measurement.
{"formula": "ZnIn2Te3Se", "space_group": "P1", "property": "point defect", "of": {"defect": "In vacancy", "site": ["In", "1a", 0.4818, 0.5195, 0.9975]}, "method": {"name": "r²SCAN+rVV10 supercell at one k-point, searched from several starting structures in PBEsol, corrected for its size, and set against HSE06's band edges", "program": "VASP 6.6.1, with our DFT code for the band edges and the permittivity, and pydefect 0.10.1 for the correction", "known_error": "This sort of defect wasn't checked systematically, but donors' levels deeper than 0.1 eV were 0.4 eV from measured ones on average, and anion vacancies' 0.6 eV, and localised holes were up to 0.8 eV too deep; formation energies were 0.5 eV off for Schottky and Frenkel pairs, nearly all in halides, and a like calculation of neutral oxygen vacancies was 0.8 eV off."}, "notes": ["Charges from +3 to −3 were calculated, in a supercell of 49 atoms whose images lie 11.3 Å apart. There, at one mean-value k-point, away from Γ, VASP relaxed 46 defect structures with PBEsol, and then, with r²SCAN+rVV10, the best at each charge that the defect held. A relaxation stops, often at its first step in the second functional, once it is predicted to gain under 4 meV more in the first or 8 meV in the second, and that gain is counted. One that runs out of steps may have up to 50 meV left. The size correction (after Kumagai and Oba) uses a static permittivity of 11.1 to 11.8 by axis. Of two sites it is on the one that is lowest at a charge of −3, by 0.08 eV in PBEsol. Its other charges were started only there, and on another site its levels may differ.", "The remaining notes are on the crystal's structure and ground state.", "The gap in r²SCAN+rVV10 is typically 20 to 30% too narrow, by our tests.", "With spin–orbit coupling a gap in r²SCAN+rVV10 is usually too narrow, so it needn't be nearer the real one than the gap without."], "caution": "Some of these results are doubtful; see the notes after them.", "structure": {"cell": {"a": 6.047, "b": 6.06, "c": 7.409, "alpha": 65.96, "beta": 65.98, "gamma": 89.43}, "sites": [["Zn", "1a", 0, 0, 0], ["In", "1a", 0.2355, 0.7572, 0.4841], ["In", "1a", 0.4818, 0.5195, 0.9975], ["Te", "1a", 0.393, 0.3567, 0.7263], ["Te", "1a", 0.6425, 0.1416, 0.2621], ["Te", "1a", 0.8585, 0.9348, 0.7283], ["Se", "1a", 0.0877, 0.6283, 0.247]], "relaxed_in": "r²SCAN+rVV10", "starting_structure": "a calculated one from the Open Quantum Materials Database"}, "values": {"host_band_gap_eV": 1.64, "stable_charges": [1, -1, -2, -3], "transition_levels": [{"charges": "+1/-1", "above_valence_band_eV": 0.46, "below_conduction_band_eV": 1.19}, {"charges": "-1/-2", "above_valence_band_eV": null, "below_conduction_band_eV": null}, {"charges": "-2/-3", "above_valence_band_eV": 1.41, "below_conduction_band_eV": 0.23, "kind": "hole localised at the defect"}], "formation_energy_with_fermi_level_at_valence_band_top_eV": {"+3": 2.18, "+2": 1.99, "+1": 1.87, "0": 2.46, "-1": 2.78, "-2": 3.57, "-3": 4.98}, "formation_energy_with_fermi_level_in_mid_gap_eV": 1.92, "growth_for_these_energies": {"favours_the_defect": "most", "chemical_potentials_from_elements_at_0_K_eV": {"In": -1.05}, "in_equilibrium_with": ["the phases into which the crystal would decompose, in its place", "solid ZnIn₂Se₄ from the Materials Project", "solid ZnIn₂Te₄ from the Materials Project", "solid In₂Te₅ from the Materials Project", "solid ZnSe from the Materials Project"]}, "opposite_growth": {"chemical_potentials_from_elements_at_0_K_eV": {"In": -0.52}, "in_equilibrium_with": ["the phases into which the crystal would decompose, in its place", "solid ZnIn₂Se₄ from the Materials Project", "solid ZnIn₂Te₄ from the Materials Project", "solid ZnSe from the Materials Project", "solid InTe (structure by analogy)"], "adds_to_formation_energy_eV": 0.53}, "unpaired_electrons": {"+1": 0, "-1": null, "-2": 1, "-3": 0}, "capture_of_a_carrier": {"charge_before": 1, "captures": "electron", "zero_phonon_line_eV": 1.06, "relaxation_energy_eV": 0.49, "mean_phonon_energy_meV": null, "huang_rhys_factor": null, "classical_barrier_to_nonradiative_capture_eV": null, "emission_peak_if_radiative_eV": 0.56, "emission_width_at_300_K_eV": 0.38}}, "ground_state": {"method": "r²SCAN+rVV10", "program": "our DFT code", "energy_above_hull_meV_per_atom": 9, "magnetic_order": "none"}, "notes_on_the_results": {"notes": ["Aligned by the mean electrostatic potential, HSE06's valence-band top lies 0.21 eV below r²SCAN+rVV10's, and its conduction-band bottom 0.18 eV above r²SCAN+rVV10's, whose gap is 1.25 eV with the supercell's settings. These values leave out spin–orbit coupling, which narrows the ground state's gap by 0.21 eV. Unless it is said below, a deep level stays put while those edges move, so its depth changes by that edge's shift.", "The level (+1/−1) takes more than one electron at once (negative U), and there the charge 0 lies 0.13 eV higher. The level (−1/−2) isn't settled, since if the localised hole comes out too deep, it comes out too near the valence band. The crossing (−1/−3) doesn't depend on that, and lies 1.10 eV above the valence-band top. At the level (−2/−3) the hole is localised on a pair of Te that were 3.98 Å apart. Its energy is taken from the orbital that it empties, in the distorted cell with that orbital filled, since r²SCAN would spread it out, and moves with the valence-band top from r²SCAN to HSE06.", "At a charge of −3, its nearest Se (at first 2.63 Å away) moves about 0.1 Å inwards, and its 3 nearest Te (at first 2.80 Å away) move about 0.35 Å inwards. At a charge of −1, one Te atom nearby moves 1.3 Å towards the site, and then has 1 Zn at 2.75 Å, 1 In at 2.88 Å and 1 Te at 2.90 Å. At a charge of +1, one Te atom nearby moves 2.3 Å, into the empty site, and then has 2 Te at 2.83 Å and 1 In at 3.12 Å. At a charge of −2 the defect has the localised hole. It is shared by two Te, which close from 3.98 to 3.61 Å and hold 37% and 32% of its orbital.", "At a charge of +3 it or the atoms near it can rearrange, but the best such structure that was found misses being stable by 0.32 eV where it comes nearest: one Te atom nearby moves 2.7 Å, into the empty site, and then has 1 Se at 2.66 Å and 2 Te at 2.86 Å.", "These energies put the crystal 9 meV per atom above its competing phases of other formulas, which is within the functional's error, so it is taken as level with them, which narrows the chemical potentials' range or fixes them.", "At a charge of +1 the defect can capture an electron from the conduction-band bottom, which frees 1.06 eV. The atoms then rearrange, by 30.9 amu^½ Å in mass-weighted distance, and give 0.49 eV to phonons, so the emission peaks at 0.56 eV. Of that relaxation, 0.05 eV is the correction for the cell's size, mostly for the ions' polarisation beyond it. The motion and its forces are only those within the cell. An atom moves by 1.5 Å or more, so that distance is too long if a like site lies nearer. By the forces that set off that motion, the phonons' mean energy is 12 meV, and so the Huang–Rhys factor is 39. That makes the band 0.18 eV wide at half its height in the cold, and 0.38 eV at 300 K. The two states' parabolas cross 0.16 eV up, which is the classical barrier to capture without light. Any error in HSE06's gap passes into these energies. This capture is at the level (+1/0), 0.59 eV above the valence-band top and 1.06 eV below the conduction-band bottom. That isn't among the levels above, since the state at a charge of 0 misses being stable by 0.13 eV where it comes nearest. In that state, with one unpaired electron and 77% of the atoms' spin on one Te and one Se, one Te atom nearby moves 1.3 Å towards the site, and then has 1 Zn at 2.80 Å, 1 In at 2.89 Å and 1 Te at 2.89 Å. One pair of parabolas doesn't describe so long a move, so the phonons' energy, the Huang–Rhys factor and the barrier can't be trusted. In our tests in GaN, this method's emission peaks were 0.15 to 0.9 eV too low.", "At a charge of −1 or above, the vacancy's holes can bond the anions around it in many ways. So further starting structures brought those anions together, or moved one towards the empty site. The most promising new structures, if any, were also relaxed in r²SCAN+rVV10, and count where it finds them clearly lower. A still lower one isn't ruled out. The spin isn't settled, since with two unpaired electrons the charge of −1 lies only about 0.05 eV higher than with none.", "These numbers aren't settled, and are only for information. Counted from the valence-band top, the runs put the level (−1/−2) at 0.79 eV.", "The size correction reaches 2.0 eV, so the energy at a charge of −3 is less sure. Each charge's spin was chosen at a k-point that splits degenerate levels, and in PBEsol unless another came close there, so a higher one may be the true one. At a charge of +1 it has in effect become Te on In's site beside a vacancy of Te. No barrier to that change was calculated, so a plain vacancy may persist, with other levels. Only the nearest neighbours are listed, so longer bonds may be left out."]}, "run_times": {"this_property": ["Our DFT code, r²SCAN single point, 2 runs (7 atoms): 15 s (48 k-points) and 35 s (180 k-points) on 4 vCPUs (AMD EPYC).", "Our DFT code, r²SCAN single point with band energies (7 atoms, 48 k-points, bands at 196 k-points): 14 s on 16 vCPUs (AMD EPYC).", "Our DFT code, r²SCAN single point with band energies (7 atoms, 48 k-points, bands at 22 k-points): 16 s on 4 vCPUs (AMD EPYC).", "Our DFT code, HSE06 single point with band energies (7 atoms, 100 k-points, bands at 3 k-points): 2.4 min on 32 vCPUs (Intel Xeon).", "Our DFT code, r²SCAN single point with band energies (7 atoms, 100 k-points, bands at 4 k-points): 20 s on 4 vCPUs (Intel Xeon).", "Our DFT code, r²SCAN DFPT Γ-point phonons, permittivity and Born charges with their ground state (7 atoms, 120 k-points, 448-point k-mesh for the density and further k-points of its own for the field's response): 4.7 min on 16 vCPUs (Intel Xeon).", "pydefect, finite-size charge corrections, 60 runs: 2 to 3 s each on 4 vCPUs, summing to 2.0 min.", "Its runs, timed or not, include those on the perfect crystal, and any on an element, but not those behind its hull of competing phases."]}}